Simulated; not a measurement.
{"film": "amorphous Ga₂O₃", "defect": "an oxygen vacancy", "method": "Plane-wave PAW DFT in VASP 6.6.1, with the potentials In_d, Ga_d_GW, Zn, O and H, at 450 eV, in a periodic amorphous cell of about 72 metal atoms, made self-consistent at the one k-point (¼, ¼, ¼). Each run begins with a rough one in PBEsol, which in a charged cell gives a BRMIX warning, as it starts from neutral atoms. Every run is a single point at a structure that r²SCAN relaxed in our DFT code, in a cell that a learned potential had quenched. A defect's structure is a minimum from a search about one site. It needn't be the lowest there, nor its charge the stable one. The cell has one defect for about 100 O, and a uniform background cancels any charge. Its O are matched to the perfect film's by the least movement, which also names any vacant site, and a distance from the defect is from the nearest of that site and its H. The O K edge is the absorption of X-rays by one O's 1s electron, in the dipole approximation, as the mean of three polarisations. The cell is made self-consistent, without spin, with a whole 1s electron or half of one taken from that O and from the cell, in the meta-GGA r²SCAN or LAK. With that density held, the empty levels are found at four special k-points. A line's energy is its level, plus the cost in total energy of the whole hole in the same functional, plus one constant for each method, which puts crystalline ZnO's highest peak at 537.6 eV, the median of seven published spectra, which span 1.1 eV. Lines are Gaussians, 1 eV wide at half height, and there are no vibrations or excitations of a second electron. Everything is for 528 to 548 eV. The edge is where the cross-section first reaches 0.25 Mb, the mean energy is weighted by it, and a peak is a maximum that stands out by 3% of the highest. An initial-state shift is the depth of r²SCAN's 1s level with no hole, less the mean in the perfect cell. For that, the levels of the half of the atoms that lie furthest from the defect are aligned with the perfect cell's. The O is the hydroxyl's, or at a vacancy the one within 4 Å whose level the vacancy changes most, up or down. It's compared with the O at the same site of the perfect film. A film's spectrum would be the mean over all its O. The initial-state shifts aren't corrected for the charged defect's periodic images or background. In, Ga and Zn count as bonded to O within 2.65, 2.35 and 2.5 Å, and to H within 2.45, 2.2 and 2.25, and H to O within 1.3.", "film's_making": "The film is modelled by 8 cubic, periodic and stoichiometric cells of 180 atoms, with no surface and no hydrogen of their own. A learned potential cooled each from a melt, at 10 K/ps from 1,900 to 700 K, at no pressure. r²SCAN relaxed the cells to zero pressure, though a cube keeps a shear stress of about 1 GPa, and aged them: it put a vacancy (neutral, and +2) or a proton at each O, or a hydride beside each metal atom, relaxed, undid that and relaxed again, and kept any form that was over 0.04 eV lower with no O–O or metal–metal bond. A wider search can still find lower ones. A sputtered or ALD film isn't made so, and its structure may differ.", "known_errors": "At three sites in r²SCAN with a whole hole, a 3×3×3 mesh in place of the four k-points changed the cross-section by 1% on average, and moved the edge and peaks by at most 0.1 eV, though a faint peak can come or go. No larger cell was tried, and no second code has repeated a spectrum.", "lab_check": "Six measured peaks of crystalline β-Ga₂O₃, In₂O₃ and Mg(OH)₂ were compared with our nearest ones. On the scale that we had fixed beforehand, from the highest peaks of ZnO and MgO, r²SCAN's with a whole hole were 1.0 eV off on average, or 30% of the peaks' spacing, which misses our bar of 15%. That matched different peaks of MgO, so after seeing the spectra we set the scale here on ZnO alone. On it the miss is 0.5 eV (15%) with a whole hole in either functional, which is no fresh test. Half a hole does as well on the oxides, but gives no separate first peak in the hydroxide. The heights weren't checked, and we found no measured spectrum of a film like these or of a defect.", "series": "O K edges: oxygen vacancies in amorphous Ga₂O₃", "cell": {"name": "cell 7, site 179", "atoms_with_no_defect": "Ga72 O108", "side_Å": 12.8, "film's_density_g/cm³": 5.26}, "charge": "+2", "metals_about_the_vacant_site_in_the_perfect_film": "Ga3", "atoms_within_4_Å_of_the_defect_or_described_below,_by_their_numbers_in_this_cell,_xyz_in_Å": "the vacant site: 0.00 0.00 0.00; Ga 52: 1.32 -0.61 0.91; O 127: 1.06 -1.18 -0.88; O 78: 0.25 0.55 1.99; Ga 38: -0.72 -1.34 -1.46; O 169: -2.08 -0.65 -0.47; Ga 8: -0.03 2.45 1.39; O 141: 0.68 -1.96 1.99; O 103: -0.79 2.76 -0.39; Ga 30: -0.99 -1.33 2.60; O 176: 1.54 2.75 0.46; O 96: 3.13 -0.23 0.99; O 137: -0.72 -0.83 -3.22; Ga 48: 2.47 -1.22 -2.25; Ga 53: -3.24 0.48 -1.40; O 87: -2.56 -0.31 2.48; O 118: -1.48 -3.03 -1.35; O 130: 3.15 0.44 -1.76; O 125: -1.94 -2.71 1.76; Ga 23: 0.79 3.49 -1.20; O 154: -3.40 1.71 0.30; O 102: -2.33 1.60 -2.61; O 113: -1.68 2.72 2.15; Ga 32: -2.98 1.45 2.16; O 128: 1.31 2.63 -2.72", "about_this_form": ["The perfect film here is a lower form of the cell, to which the search for this defect led.", "The film doesn't go back once this defect is undone, so its changes include a lasting rearrangement."], "O": "atom 78", "is": "the most changed O within 4 Å", "neighbours_(and_how_many_O_each_metal_has)": "Ga at 1.92 Å (4 O), Ga at 2.00 Å (4 O), Ga at 2.01 Å (5 O), Ga at 2.34 Å (5 O)", "from_the_defect_Å": 2.07, "in_the_perfect_film": "Ga at 1.80 Å (4 O), Ga at 1.96 Å (5 O), Ga at 1.98 Å (5 O)", "moved_from_there_Å": 0.51, "initial-state_shift_in_r²SCAN_eV": 1.23, "of_which_the_change_from_the_perfect_film_eV": 1.34, "absorption_in_the_perfect_film": {"cross-section_in_Mb_at_every_0.5_eV_from_528_eV": {"r²SCAN, whole hole": "0.00 0.00 0.00 0.00 0.00 0.00 0.00 0.01 0.03 0.11 0.28 0.64 1.16 1.44 1.28 1.10 0.96 0.79 0.76 0.77 0.61 0.50 0.50 0.52 0.52 0.51 0.54 0.54 0.56 0.60 0.58 0.48 0.37 0.36 0.36 0.34 0.34 0.36 0.33 0.32 0.34", "r²SCAN, half a hole": "0.00 0.00 0.00 0.00 0.00 0.00 0.00 0.02 0.05 0.11 0.23 0.44 0.74 1.03 1.25 1.38 1.20 1.00 1.01 0.98 0.81 0.70 0.69 0.68 0.64 0.67 0.64 0.61 0.65 0.76 0.78 0.62 0.51 0.47 0.42 0.39 0.41 0.39 0.38 0.39 0.39", "LAK, whole hole": "0.00 0.00 0.00 0.00 0.00 0.00 0.00 0.01 0.05 0.13 0.32 0.68 1.14 1.36 1.25 1.12 0.94 0.74 0.73 0.72 0.55 0.47 0.48 0.50 0.48 0.48 0.51 0.51 0.53 0.57 0.56 0.48 0.38 0.36 0.35 0.34 0.34 0.36 0.33 0.32 0.33"}, "peaks_in_eV_(and_Mb)": {"r²SCAN, whole hole": "534.5 (1.44), 542.6 (0.61)", "r²SCAN, half a hole": "535.4 (1.38), 542.8 (0.80)", "LAK, whole hole": "534.5 (1.36), 542.7 (0.58)"}, "edge_eV": {"r²SCAN, whole hole": 532.93, "r²SCAN, half a hole": 533.07, "LAK, whole hole": 532.85}, "mean_energy_eV": {"r²SCAN, whole hole": 538.82, "r²SCAN, half a hole": 539.26, "LAK, whole hole": 538.8}}, "absorption_with_the_defect": {"cross-section_in_Mb_at_every_0.5_eV_from_528_eV": {"r²SCAN, whole hole": "0.00 0.00 0.00 0.00 0.00 0.00 0.00 0.03 0.11 0.24 0.64 1.12 1.16 1.12 1.13 1.03 0.85 0.77 0.73 0.72 0.77 0.78 0.73 0.65 0.54 0.47 0.46 0.46 0.43 0.37 0.35 0.36 0.33 0.31 0.30 0.27 0.28 0.28 0.30 0.32 0.32", "r²SCAN, half a hole": "0.00 0.00 0.00 0.00 0.00 0.00 0.00 0.03 0.11 0.20 0.40 0.79 1.19 1.27 1.23 1.16 1.03 0.97 0.86 0.84 0.93 1.01 1.01 0.88 0.73 0.67 0.65 0.60 0.52 0.47 0.46 0.43 0.40 0.37 0.34 0.34 0.33 0.34 0.36 0.35 0.37", "LAK, whole hole": "0.00 0.00 0.00 0.00 0.00 0.00 0.01 0.05 0.14 0.29 0.77 1.12 1.07 1.04 1.06 0.98 0.84 0.77 0.72 0.69 0.71 0.72 0.69 0.60 0.50 0.45 0.45 0.45 0.42 0.36 0.34 0.35 0.33 0.32 0.31 0.28 0.27 0.28 0.30 0.31 0.32"}, "peaks_in_eV_(and_Mb)": {"r²SCAN, whole hole": "533.8 (1.18), 538.3 (0.78)", "r²SCAN, half a hole": "534.3 (1.28), 538.7 (1.02)", "LAK, whole hole": "533.6 (1.13)"}, "edge_eV": {"r²SCAN, whole hole": 532.53, "r²SCAN, half a hole": 532.68, "LAK, whole hole": 532.43}, "mean_energy_eV": {"r²SCAN, whole hole": 538.31, "r²SCAN, half a hole": 538.68, "LAK, whole hole": 538.28}}, "change_from_the_perfect_film_eV": {"edge": {"r²SCAN, whole hole": -0.41, "r²SCAN, half a hole": -0.38, "LAK, whole hole": -0.42}, "mean energy": {"r²SCAN, whole hole": -0.51, "r²SCAN, half a hole": -0.58, "LAK, whole hole": -0.52}}, "run_times": ["r²SCAN ground state, with core levels and field gradients, in VASP, 2 runs (179 to 180 atoms): 539 to 721 s each on 16 vCPUs (AMD EPYC, Intel Xeon).", "r²SCAN single point with a core hole, and its absorption at that density, in VASP, 2 runs (179 to 180 atoms): 2,139 to 3,694 s each on 16 vCPUs (AMD EPYC, Intel Xeon).", "r²SCAN single point with half a core hole, and its absorption at that density, in VASP, 2 runs (179 to 180 atoms): 2,171 to 2,338 s each on 16 vCPUs (Intel Xeon).", "LAK single point with a core hole, and its absorption at that density, in VASP, 2 runs (179 to 180 atoms): 2,224 to 2,763 s each on 16 vCPUs (AMD EPYC, Intel Xeon).", "LAK ground state, with core levels and field gradients, in VASP, 2 runs (179 to 180 atoms): 641 to 731 s each on 16 vCPUs (AMD EPYC, Intel Xeon)."]}